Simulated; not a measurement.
{"formula": "ScHBrCl", "space_group": "P6_3mc", "property": "one free layer's structure and bands, and the energy to peel it off the crystal", "method": {"name": "r²SCAN+rVV10, with HSE06 for the gap that is marked so", "program": "dft", "known_error": "In our tests its exfoliation energies lay within the wide scatter of measurements for three crystals and 35% under the one measurement for a fourth, the gaps of 11 monolayers were on average a fifth narrower than tunnelling spectra give on a substrate (which itself narrows them), and the ionisation energies of three dichalcogenides were within 0.15 eV of the usual values on a substrate, so that with the narrow gaps their affinities came out 0.4 to 0.6 eV too large, while wide-gap BN's ionisation energy was 1.5 eV too small. Those tests were all without HSE06."}, "notes": ["The layer is polar, so its ionisation energies and affinities are for its lower face and then its upper one, by the heights in its structure.", "The layer's values leave out spin–orbit coupling.", "The shortest contact between the crystal's layers is Br–Cl.", "The layer was relaxed with about 14 Å of vacuum between its images, keeping its symmetry, and wasn't tested for distortions or unstable vibrations. Its cell is converged to about 0.3% by its stress, with any steps made between relaxations in fixed cells.", "The space group and the ground state are the bulk crystal's, as are the sizes of the errors in the later notes, though their warnings about the method hold for the layer too.", "The remaining notes are on the crystal's structure and ground state.", "The gap of a halide in r²SCAN+rVV10 is typically 25 to 35% too narrow, by our tests."], "caution": "Some of these results are doubtful; see the notes after them.", "structure": {"free_layer": {"layer_group_in_its_standard_setting": "p3m1", "cell": {"a": 3.528, "b": 3.528, "gamma": 120.0}, "columns": ["element", "x", "y", "height_Å"], "atoms": [["Sc", 0.0, 0.0, -0.098], ["H", 0.6667, 0.3333, -0.065], ["Br", 0.3333, 0.6667, 1.766], ["Cl", 0.3333, 0.6667, -1.766]], "relaxed_in": "r²SCAN+rVV10"}, "bulk_crystal": {"cell": {"a": 3.528, "c": 13.355}, "sites": [["Sc", "2a", 0, 0, 0], ["H", "2b", "1/3", "2/3", 0.0021], ["Br", "2b", "1/3", "2/3", 0.6391], ["Cl", "2b", "1/3", "2/3", 0.3748]], "relaxed_in": "r²SCAN+rVV10", "starting_structure": "a calculated one from the Open Quantum Materials Database"}}, "values": {"exfoliation_energy_meV_per_Å2": 15.0, "exfoliation_energy_meV_per_atom": 40, "layer_band_gap_eV": 3.52, "layer_gap_is_direct": true, "layer_valence_top_at": "a point 0.2 of the way from Γ to K", "layer_conduction_bottom_at": "a point 0.2 of the way from Γ to K", "layer_band_gap_hse06_eV": 4.29, "layer_ionisation_energy_eV": [7.09, 6.85], "layer_electron_affinity_eV": [3.57, 3.33], "layer_step_in_vacuum_level_eV": 0.24, "layer_magnetic_order": "none", "layer_thickness_between_outermost_nuclei_Å": 3.53, "layer_strain_when_freed_percent": 0.0, "layer_spacing_in_the_crystal_Å": 6.68, "shortest_contact_between_layers_Å": 3.75}, "ground_state": {"method": "r²SCAN+rVV10", "program": "dft", "energy_above_hull_meV_per_atom": 4, "magnetic_order": "none"}, "notes_on_the_results": {"notes": ["Where the edges lie is less sure than the gap, since other valleys may come close.", "In HSE06, by the DFT code, at the same positions and without spin–orbit coupling or a dipole correction, the layer's gap is 4.29 eV, direct or nearly so. The crystal's gap in HSE06 is 3.85 eV."]}, "run_times": {"this_property": ["r²SCAN+rVV10 single point, 6 runs: from 6 s (4 atoms, 49 k-points, cell with vacuum) to 10 s (8 atoms, 98 k-points) on 4 vCPUs, summing to 50 s.", "r²SCAN+rVV10 relaxation in a fixed cell, 2 runs: 9 s (4 atoms, 49 k-points, cell with vacuum, 4 steps) and 11 s (8 atoms, 98 k-points, 2 steps) on 4 vCPUs (Intel Xeon).", "r²SCAN+rVV10 single point with band energies, 4 runs (4 atoms, 49 k-points, cell with vacuum): from 7 s (bands at 14 k-points) to 10 s (bands at 39 k-points) on 4 vCPUs (Intel Xeon), summing to 34 s.", "HSE06 single point with band energies, 2 runs: 11 s (4 atoms, 36 k-points, bands at 3 k-points, cell with vacuum) and 12 s (8 atoms, 54 k-points, bands at 2 k-points) on 16 vCPUs (AMD EPYC).", "Together these used 13 vCPU-minutes."]}}